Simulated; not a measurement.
{"series": "Cd on Ta's site in different crystals", "what_changes": "the host, in order of its band gap", "about": "These values are gathered from the members' own records, and the series may have further members that aren't given here. A pair of members is compared in the methods that have both. The methods disagree on it if two put it in opposite orders, each by more than any stated margin, and it's otherwise too close to tell if one is within that margin. Signs are counted likewise. A percentage is null where the mean size is within the margin. Agreement between methods doesn't show that they're right.", "quantities": [{"quantity": "the donor level, at which it stops being positive, in eV below the conduction-band bottom", "methods_and_checks": ["Each member is one guest atom in a supercell at one k-point, corrected for the cell's size, and usually by a larger cell in r²SCAN, which in narrow gaps has four. With VASP its structures were searched for in PBEsol and relaxed in r²SCAN, with rVV10 where that is named. The hybrids HSE06 and DD-RSH-CAM, in our DFT code, start mainly from those and from each other's, and r²SCAN's levels are set against HSE06's band edges, so the three aren't independent. Spin–orbit coupling is left out. Where an element has several sites, members may be on different ones. A value that isn't settled is left out, and the members' own records have further doubts. On 104 measured levels r²SCAN was 14% of the gap off on average, which passed our mark. It missed on 3d metals on a site and in Ge. On 105 measured levels HSE06 was 13% of the gap off on average, which passed our mark. It missed on 3d metals on a site, on interstitials and in Ge. On 98 measured levels DD-RSH-CAM was 16% of the gap off on average, which passed our mark. It missed on 3d metals on a site, on interstitials, in Ge, on single acceptors, on interstitial hydrogen and on 3d metals. The tests of the method as it's run here weren't blind: the calculation, and our rules for which values count, were refined after results on those cases had been seen, though nothing was fitted to them. In earlier blind tests against measurement, all three passed our mark on hydrogen and missed it on single donors, and r²SCAN passed it on 3d metals and missed it on single acceptors. A level in the gap is never negative, so the tally of signs says nothing here."], "members": [{"member": "Ta3N5 (Cmcm)", "note": "It is (+3/0) in r²SCAN.", "r²SCAN": 1.28, "HSE06": 1.11, "DD-RSH-CAM": 1.06}, {"member": "SrBi2Ta2O9 (Cmc2_1)", "note": "It isn't settled in DD-RSH-CAM.", "r²SCAN": 2.97, "HSE06": 3.23}, {"member": "Ta2O5 (C2/c)", "note": "It is (+1/−2) in r²SCAN and DD-RSH-CAM. It is (+1/−3) in HSE06. It rests on a trapped carrier's orbital in r²SCAN.", "r²SCAN": 3.31, "HSE06": 3.18, "DD-RSH-CAM": 3.49}], "agreement": {"margin": 0.05, "all methods": {"on_each_member's_sign": {"agree": 3, "disagree": 0}, "on_each_pair's_order": {"agree": 2, "disagree": 0, "too_close_to_tell": 1}}, "HSE06 against r²SCAN": {"on_each_member's_sign": {"agree": 3, "disagree": 0}, "on_each_pair's_order": {"agree": 2, "disagree": 0, "too_close_to_tell": 1}, "mean_difference": -0.0133, "mean_absolute_difference_as_percent_of_the_mean_size": 7.4, "mean_absolute_difference_in_changes_between_members_as_percent_of_their_mean_size": 21.2}, "DD-RSH-CAM against r²SCAN": {"on_each_member's_sign": {"agree": 2, "disagree": 0}, "on_each_pair's_order": {"agree": 1, "disagree": 0}, "mean_difference": -0.02, "mean_absolute_difference_as_percent_of_the_mean_size": 8.7, "mean_absolute_difference_in_changes_between_members_as_percent_of_their_mean_size": 19.7}}}, {"quantity": "the acceptor level, at which it turns negative, in eV above the valence-band top", "methods_and_checks": ["Each member is one guest atom in a supercell at one k-point, corrected for the cell's size, and usually by a larger cell in r²SCAN, which in narrow gaps has four. With VASP its structures were searched for in PBEsol and relaxed in r²SCAN, with rVV10 where that is named. The hybrids HSE06 and DD-RSH-CAM, in our DFT code, start mainly from those and from each other's, and r²SCAN's levels are set against HSE06's band edges, so the three aren't independent. Spin–orbit coupling is left out. Where an element has several sites, members may be on different ones. A value that isn't settled is left out, and the members' own records have further doubts. On 104 measured levels r²SCAN was 14% of the gap off on average, which passed our mark. It missed on 3d metals on a site and in Ge. On 105 measured levels HSE06 was 13% of the gap off on average, which passed our mark. It missed on 3d metals on a site, on interstitials and in Ge. On 98 measured levels DD-RSH-CAM was 16% of the gap off on average, which passed our mark. It missed on 3d metals on a site, on interstitials, in Ge, on single acceptors, on interstitial hydrogen and on 3d metals. The tests of the method as it's run here weren't blind: the calculation, and our rules for which values count, were refined after results on those cases had been seen, though nothing was fitted to them. In earlier blind tests against measurement, all three passed our mark on hydrogen and missed it on single donors, and r²SCAN passed it on 3d metals and missed it on single acceptors. A level in the gap is never negative, so the tally of signs says nothing here."], "members": [{"member": "SrBi2Ta2O9 (Cmc2_1)", "note": "It is (0/−3) in r²SCAN and HSE06. It isn't settled in DD-RSH-CAM.", "r²SCAN": 1.21, "HSE06": 1.3}, {"member": "Ta2O5 (C2/c)", "note": "It is (+1/−2) in r²SCAN and DD-RSH-CAM. It is (+1/−3) in HSE06. It rests on a trapped carrier's orbital in r²SCAN.", "r²SCAN": 1.43, "HSE06": 1.57, "DD-RSH-CAM": 2.15}], "agreement": {"margin": 0.05, "all methods": {"on_each_member's_sign": {"agree": 2, "disagree": 0}, "on_each_pair's_order": {"agree": 1, "disagree": 0}}, "HSE06 against r²SCAN": {"on_each_member's_sign": {"agree": 2, "disagree": 0}, "on_each_pair's_order": {"agree": 1, "disagree": 0}, "mean_difference": 0.115, "mean_absolute_difference_as_percent_of_the_mean_size": 8.7, "mean_absolute_difference_in_changes_between_members_as_percent_of_their_mean_size": 22.7}}}, {"quantity": "formation energy from the elements at 0 K, with the Fermi level in mid-gap, in eV", "methods_and_checks": ["The guest comes from its element at 0 K, and any atom that it replaces returns to its own, so no compound limits their chemical potentials. The Fermi level is in the middle of HSE06's gap, and each method has its own lowest charge there. The elements have r²SCAN's structures and magnetic orders in each method, but for weak moments and moves worth under 0.05 eV, and any change that r²SCAN found in a larger supercell is added in each. Unless it's noted otherwise, the r²SCAN and rev-vdW-DF2 values are VASP's, shifted by our DFT code's difference from it on single points in r²SCAN. The HSE06 value comes from the same code and supercells as its levels, with no dispersion forces. The rev-vdW-DF2 value comes from single points in VASP on r²SCAN's structures and spins, at each charge within 0.5 eV of the lowest in r²SCAN. HSE06's and rev-vdW-DF2's formation energies haven't been checked against measurements."], "members": [{"member": "SrBi2Ta2O9 (Cmc2_1)", "note": "HSE06's value rests on elemental Ta, and a hybrid is poorly suited to a metal with partly filled d bands.", "r²SCAN": 9.39, "HSE06": 9.48, "rev-vdW-DF2": 9.11}, {"member": "Ta2O5 (C2/c)", "note": "HSE06's value rests on elemental Ta, and a hybrid is poorly suited to a metal with partly filled d bands.", "r²SCAN": 8.78, "HSE06": 9.07, "rev-vdW-DF2": 8.57}], "agreement": {"margin": 0.1, "all methods": {"on_each_member's_sign": {"agree": 2, "disagree": 0}, "on_each_pair's_order": {"agree": 1, "disagree": 0}}, "HSE06 against r²SCAN": {"on_each_member's_sign": {"agree": 2, "disagree": 0}, "on_each_pair's_order": {"agree": 1, "disagree": 0}, "mean_difference": 0.19, "mean_absolute_difference_as_percent_of_the_mean_size": 2.1, "mean_absolute_difference_in_changes_between_members_as_percent_of_their_mean_size": 32.8}, "rev-vdW-DF2 against r²SCAN": {"on_each_member's_sign": {"agree": 2, "disagree": 0}, "on_each_pair's_order": {"agree": 1, "disagree": 0}, "mean_difference": -0.245, "mean_absolute_difference_as_percent_of_the_mean_size": 2.7, "mean_absolute_difference_in_changes_between_members_as_percent_of_their_mean_size": 11.5}}}]}